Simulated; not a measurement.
{"formula": "K3Na3MnI8", "space_group": "R-3m", "property": "electric field gradients and quadrupole couplings", "method": {"name": "r²SCAN+U+rVV10 (U = 1.7 eV on Mn)", "program": "dft", "known_error": "In our tests on 74 crystals, none a known magnet or with a U, 83 quadrupole couplings lay typically 10% from the measured ones, but small ones can be far off, and in four salts with nearly degenerate d orbitals Fe's Mössbauer splittings were mostly 1.6 to 3 times too large."}, "notes": ["The gradients are for atoms at rest. Vzz is the tensor's principal value of largest size. A coupling is the size of eQVzz/h, for the isotope's tabulated quadrupole moment Q (Stone, IAEA, INDC(NDS)-0833, 2021). A site's number counts its element's sites in the structure's order.", "Spin–orbit coupling is left out, which can move the gradients at and beside I. In our tests it moved some heavy elements' by next to nothing, and Bi's in Bi₂Se₃ by over half.", "The gradients are those of the magnetic state, whose order, uneven filling of the orbitals or slight distortion can give a site a gradient or an asymmetry that the structure's symmetry forbids. Where it makes a site's atoms differ, the largest is given. An NQR line leaves out the hyperfine field of that order, which would split it.", "The remaining notes are on the crystal's structure and ground state.", "In our tests on five chlorides and bromides, the gap in r²SCAN with a U was up to 1.5 eV too narrow.", "r²SCAN+U+rVV10 can choose the wrong magnetic order, or give one to a crystal that really has none."], "caution": "The crystal's structure or ground state is in some doubt; see the notes after the results.", "structure": {"cell": {"a": 9.167, "c": 23.974}, "sites": [["K", "9d", 0.5, 0, 0.5], ["Na", "9e", 0.5, 0, 0], ["Mn", "3a", 0, 0, 0], ["I", "6c", 0, 0, 0.2585], ["I", "18h", 0.155, 0.845, 0.0697]], "relaxed_in": "r²SCAN+U+rVV10 (U = 1.7 eV on Mn)", "starting_structure": "a calculated one from the Alexandria database"}, "values": {"sites": {"K": {"Vzz_1e21_V_per_m2": -0.92, "asymmetry": 0.35, "isotope": "39K", "quadrupole_coupling_size_MHz": 1.34, "highest_NQR_line_MHz": 0.684}, "Na": {"Vzz_1e21_V_per_m2": 0.175, "asymmetry": 0.42, "isotope": "23Na", "quadrupole_coupling_size_MHz": 0.44, "highest_NQR_line_MHz": 0.227}, "Mn": {"Vzz_1e21_V_per_m2": 0.27, "asymmetry": 0.0, "isotope": "55Mn", "quadrupole_coupling_size_MHz": 2.15, "highest_NQR_line_MHz": 0.645}, "I1": {"Vzz_1e21_V_per_m2": 2.46, "asymmetry": 0.0, "Vzz_axis": "along c", "isotope": "127I", "quadrupole_coupling_size_MHz": 40.9, "highest_NQR_line_MHz": 12.3}, "I2": {"Vzz_1e21_V_per_m2": 13.3, "asymmetry": 0.18, "Vzz_axis": "towards a neighbouring Mn", "isotope": "127I", "quadrupole_coupling_size_MHz": 221, "highest_NQR_line_MHz": 65.8}}}, "ground_state": {"method": "r²SCAN+U+rVV10", "program": "dft", "energy_above_hull_meV_per_atom": 24, "magnetic_order": "antiferromagnetic", "kind_of_order_is_decided_in_this_method": false}, "notes_on_the_results": {"notes": ["By Löwdin's projections, I1's p orbital along the axis of Vzz holds 1.91 electrons, and the two across it 1.91 each on average; I2's p orbital along the axis of Vzz holds 1.85 electrons, and the two across it 1.91 each on average. These counts move charge from anions to cations, so they compare only between sites with like neighbours, and to about 0.03 electron. In our tests an imbalance of under 0.2 electron followed the gradient poorly.", "The remaining notes are on the crystal's structure and ground state.", "The magnetic order is undecided, since the lowest states are too close to rank with confidence. The spins lie 9.2 Å or more apart and hardly couple, so they would be paramagnetic at all but the lowest temperatures.", "The gap depends on the order: in r²SCAN+U+rVV10 and on the same k-points, another state, with a net moment of 5.0 μB per formula unit, has a gap that is 0.24 eV narrower."]}, "run_times": {"this_property": ["r²SCAN+U+rVV10 single point with electric field gradients (30 atoms, 32 k-points, spin-polarised): 2.7 min on 16 vCPUs (Intel Xeon).", "r²SCAN+U+rVV10 single point (30 atoms, 32 k-points, spin-polarised): 3.4 min on 16 vCPUs (Intel Xeon).", "Together these used 98 vCPU-minutes."]}}